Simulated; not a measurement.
{"material": "amorphous SiO₂/largely crystalline HfO₂ with an oxide layer of 75% Ca and 25% In", "family": "dipole layers between amorphous silica and largely crystalline hafnia", "design": {"dopant": "In", "codopant": "Ca", "share": 75}, "added_cations_1e14_per_cm2": {"Ca": 5.44, "In": 1.81}, "method": "Learned potentials made this structure. NEP89 quenched the two films, and PET-MAD relaxed them, and then, with every mass set to 25 u, melted the middle of the stack at 5000 K, held it at 3200 K for 4.5 ps, cooled it to 1400 K in 9 ps and then to 100 K, and relaxed it. r²SCAN at 500 eV (PAW, Γ point, dipole correction) then relaxed it for up to 12 steps, towards 0.12 eV/Å. Atoms tagged 0 stayed where the potentials put them, and those tagged 2 moved as one body. The undoped stacks' and crystalline oxides' values were calculated beforehand in the DFT code, with the same PAW files. A threshold shift is the vacuum step of a blank, which is the same stack with a layer of HfO₂, less this stack's.", "check_against_measurements": "This method missed its check: for six elements, differences between mean shifts were 0.32 V off, where 0.25 was allowed and predicting no change gives 0.44. That supports a large change's direction, and not its size. The other quantities are unchecked. No measured shift was compared for Ca. No measured shift was compared for In.", "limits": "There is no silicon channel, gate metal or fixed charge, and the layer was put at the interface by hand. The potentials have no explicit long-range electrostatics. PET-MAD's energies favour large dipoles more than r²SCAN's do, so it probably exaggerates differences between layers. The slab's free faces can set its gap. The melt's height is fixed by an assumed volume for each oxide, which the added thickness mostly repeats.", "note": "This is one small glass. Its step scatters from glass to glass by 0.6 to 1.2 V, depending on the layer, so only the mean of many is a prediction. A state's shares are as the DFT code divides it among the atoms, and another division would give other shares.", "zero_of_the_shifts": "The blank only adds HfO₂ to HfO₂, which should shift nothing, yet its vacuum step lies 0.26 ± 0.05 V from that of the stack with no layer, for an unknown cause. So the zero of these shifts is unsure by about that much, and those from the blank were mostly more negative than the measured ones.", "threshold_shift_of_all_cells_V": {"mean": -0.703, "standard_error": 0.071, "cells": 127, "mean_from_the_stack_with_no_layer": -0.442}, "r2SCAN": {"vacuum_step_hafnia_less_silica_eV": -0.607, "slab_gap_eV": 3.746, "highest_filled_state_shares": {"O": 0.95, "Si": 0.0, "Hf": 0.04, "In": 0.0, "Ca": 0.0}, "lowest_empty_state_shares": {"O": 0.59, "Si": 0.06, "Hf": 0.06, "In": 0.23, "Ca": 0.05}, "threshold_shift_V": -1.184, "largest_force_left_eV_per_angstrom": 0.075, "dopants": {"Ca": {"effective_coordination_number": 5.19, "oxygen_bond_angstrom": 2.355, "share_of_its_oxygens_on_Si": 0.61, "share_of_its_oxygens_on_Hf": 0.46}, "In": {"effective_coordination_number": 4.52, "oxygen_bond_angstrom": 2.115, "share_of_its_oxygens_on_Si": 0.8, "share_of_its_oxygens_on_Hf": 0.3}}, "Si_O_Si_bridges": 39, "oxygens_on_one_Si": 18, "O_O_bonds": 0}, "structure_from_the_learned_potentials": {"cell_angstrom": [10.5, 10.5, 29.0], "elements": "O O Si O Si O Si O O O O Si O Si O O Si O O O O O O Si O O O O Si O O O Si Si Si O O Si O O Si O Si O O Si Si O O Si O Si Si O Si Si O O O O O O O O O O O Si O O Si Si Hf O O Hf O Hf Hf O O O O O O Hf O Hf O O O O O Hf Hf O Hf Hf O O Hf Hf O O Hf Hf Hf O O Hf O Hf O O O O O O Hf Hf O O O Hf O Hf O O O O O O O O O O O O Hf O O O Hf Hf O In Ca Ca O O O O O Ca In O Ca Ca O O Ca", "tags": "11100011000100101010111111001111011110100100110001010000101110011011010122222211221222221121222212211121121121211122221212121121112111112112112111111111111111111", "positions_angstrom": [[6.869, 2.652, 10.323], [3.161, 5.487, 10.081], [7.868, 7.663, 11.664], [10.055, 2.446, 9.14], [4.059, 4.326, 6.19], [10.076, 6.903, 7.982], [1.679, 5.825, 10.697], [5.018, 2.675, 15.068], [9.13, 8.247, 6.103], [6.52, 6.773, 7.945], [8.006, 0.011, 6.035], [4.926, 9.696, 10.903], [5.602, 4.932, 6.124], [1.937, 6.441, 5.882], [1.232, 7.203, 9.921], [5.473, 0.71, 6.772], [4.436, 8.887, 14.061], [7.048, 4.171, 8.177], [7.869, 9.226, 12.168], [9.766, 10.467, 7.888], [9.078, 0.326, 10.336], [5.442, 8.396, 10.019], [3.645, 0.077, 10.338], [3.157, 1.481, 9.643], [5.47, 4.903, 9.907], [8.463, 6.952, 15.796], [3.003, 5.303, 5.344], [2.064, 6.485, 7.507], [8.827, 0.05, 11.913], [5.825, 9.001, 14.905], [3.971, 2.88, 9.824], [1.973, 6.133, 12.21], [3.913, 1.186, 6.616], [9.88, 7.15, 16.615], [6.956, 4.174, 9.804], [6.046, 0.336, 10.967], [3.816, 7.421, 14.156], [9.46, 9.825, 6.398], [8.095, 4.855, 10.671], [7.665, 1.368, 8.23], [1.809, 9.397, 6.139], [7.978, 7.703, 10.026], [6.841, 5.403, 7.121], [6.835, 9.361, 8.148], [10.209, 4.712, 13.633], [0.5, 2.908, 10.39], [6.793, 7.977, 9.004], [0.389, 10.054, 5.614], [3.007, 0.001, 5.907], [6.589, 1.716, 11.582], [3.948, 2.685, 5.898], [4.032, 4.411, 9.262], [1.074, 7.456, 8.342], [0.328, 6.162, 5.577], [9.141, 1.09, 8.904], [9.542, 6.713, 6.455], [5.545, 2.486, 12.543], [3.537, 4.511, 7.67], [4.271, 4.611, 13.708], [10.438, 2.687, 11.9], [9.199, 7.04, 12.358], [3.166, 1.264, 8.062], [1.465, 8.93, 7.702], [0.831, 4.488, 10.255], [4.539, 9.146, 12.392], [2.218, 7.992, 5.377], [10.13, 10.218, 12.778], [0.21, 3.207, 13.454], [8.254, 5.712, 6.342], [1.73, 1.82, 10.333], [6.946, 0.243, 7.278], [5.502, 3.567, 13.745], [9.804, 8.807, 23.219], [2.801, 2.31, 21.65], [8.05, 4.714, 23.645], [8.053, 0.9, 22.13], [9.799, 2.312, 21.647], [4.552, 0.9, 22.133], [2.718, 0.161, 16.492], [6.115, 7.447, 17.372], [2.801, 7.558, 21.634], [1.052, 9.952, 23.651], [7.339, 9.3, 18.75], [8.056, 9.956, 23.651], [9.803, 5.03, 21.831], [6.303, 8.809, 23.223], [6.301, 10.285, 21.841], [1.054, 6.146, 22.113], [9.706, 1.483, 17.91], [2.88, 7.038, 18.46], [4.549, 9.955, 23.656], [2.591, 10.108, 18.327], [9.808, 7.558, 21.631], [2.803, 3.563, 23.232], [6.302, 3.566, 23.227], [8.05, 2.27, 23.602], [5.983, 2.34, 16.845], [9.801, 3.564, 23.229], [9.804, 10.284, 21.835], [6.662, 6.791, 12.283], [2.69, 2.102, 19.382], [6.235, 7.548, 19.388], [4.554, 2.268, 23.607], [7.697, 2.143, 16.123], [6.166, 0.319, 19.448], [1.052, 0.899, 22.129], [2.08, 5.177, 18.358], [5.726, 0.252, 17.295], [1.052, 7.51, 23.589], [10.008, 7.037, 19.445], [1.053, 4.708, 23.647], [6.864, 9.17, 16.643], [2.323, 4.988, 16.338], [4.304, 1.023, 20.061], [6.302, 5.031, 21.825], [8.055, 7.516, 23.585], [6.298, 2.311, 21.646], [2.804, 5.028, 21.833], [2.777, 8.553, 19.614], [8.053, 6.149, 22.111], [5.168, 5.922, 19.878], [4.554, 4.712, 23.647], [8.035, 6.609, 19.928], [2.802, 8.807, 23.221], [8.083, 0.96, 20.072], [9.425, 1.156, 15.983], [1.048, 2.265, 23.604], [4.87, 9.0, 19.735], [1.012, 5.896, 20.045], [3.221, 1.995, 17.026], [6.304, 7.561, 21.632], [6.118, 4.339, 17.427], [0.963, 0.438, 15.761], [1.8, 2.872, 13.77], [0.942, 1.169, 20.052], [3.509, 3.891, 19.082], [4.556, 7.515, 23.585], [9.921, 2.165, 14.37], [6.263, 4.174, 19.427], [2.802, 10.283, 21.838], [0.776, 8.591, 19.796], [3.405, 10.061, 14.637], [4.553, 6.147, 22.112], [9.754, 2.651, 19.536], [9.55, 8.237, 17.812], [3.051, 3.433, 15.332], [6.481, 5.902, 15.792], [1.508, 0.559, 13.44], [6.07, 2.27, 18.854], [7.917, 1.319, 12.424], [8.214, 3.901, 19.551], [0.982, 3.446, 18.892], [6.908, 4.342, 13.98], [4.405, 6.368, 12.119], [8.372, 5.14, 12.689], [8.52, 9.912, 15.756], [9.743, 10.095, 19.178], [1.836, 6.287, 14.422], [0.444, 7.637, 15.501], [10.47, 5.977, 17.642], [9.352, 8.471, 14.12]]}, "structure_after_r2SCAN": {"cell_angstrom": [10.5, 10.5, 29.0], "elements": "O O Si O Si O Si O O O O Si O Si O O Si O O O O O O Si O O O O Si O O O Si Si Si O O Si O O Si O Si O O Si Si O O Si O Si Si O Si Si O O O O O O O O O O O Si O O Si Si Hf O O Hf O Hf Hf O O O O O O Hf O Hf O O O O O Hf Hf O Hf Hf O O Hf Hf O O Hf Hf Hf O O Hf O Hf O O O O O O Hf Hf O O O Hf O Hf O O O O O O O O O O O O Hf O O O Hf Hf O In Ca Ca O O O O O Ca In O Ca Ca O O Ca", "tags": "11100011000100101010111111001111011110100100110001010000101110011011010122222211221222221121222212211121121121211122221212121121112111112112112111111111111111111", "positions_angstrom": [[6.903, 2.63, 10.268], [3.18, 5.512, 10.04], [7.902, 7.643, 11.643], [10.055, 2.446, 9.14], [4.059, 4.326, 6.19], [10.076, 6.903, 7.982], [1.703, 5.842, 10.679], [4.912, 2.437, 14.817], [9.13, 8.247, 6.103], [6.52, 6.773, 7.945], [8.006, 0.011, 6.035], [4.928, 9.654, 10.859], [5.602, 4.932, 6.124], [1.937, 6.441, 5.882], [1.241, 7.221, 9.916], [5.473, 0.71, 6.772], [4.522, 8.753, 13.998], [7.048, 4.171, 8.177], [7.905, 9.21, 12.139], [9.766, 10.467, 7.888], [9.061, 0.316, 10.311], [5.408, 8.357, 9.958], [3.626, 0.085, 10.382], [3.15, 1.48, 9.647], [5.476, 4.879, 9.925], [8.263, 6.781, 15.362], [3.003, 5.303, 5.344], [2.064, 6.485, 7.507], [8.804, 0.066, 11.884], [5.909, 8.867, 14.798], [3.954, 2.881, 9.811], [2.049, 6.178, 12.173], [3.913, 1.186, 6.616], [9.594, 6.911, 16.317], [6.979, 4.171, 9.811], [6.071, 0.273, 10.836], [3.981, 7.247, 14.125], [9.46, 9.825, 6.398], [8.092, 4.849, 10.702], [7.665, 1.368, 8.23], [1.809, 9.397, 6.139], [7.98, 7.703, 10.007], [6.841, 5.403, 7.121], [6.835, 9.361, 8.148], [10.344, 4.772, 13.508], [0.494, 2.923, 10.374], [6.793, 7.977, 9.004], [0.389, 10.054, 5.614], [3.007, 0.001, 5.907], [6.557, 1.668, 11.484], [3.948, 2.685, 5.898], [4.041, 4.409, 9.257], [1.074, 7.456, 8.342], [0.328, 6.162, 5.577], [9.141, 1.09, 8.904], [9.542, 6.713, 6.455], [5.401, 2.392, 12.342], [3.537, 4.511, 7.67], [4.263, 4.541, 13.651], [10.365, 2.694, 11.838], [9.259, 7.025, 12.258], [3.166, 1.264, 8.062], [1.465, 8.93, 7.702], [0.878, 4.488, 10.238], [4.572, 9.055, 12.328], [2.218, 7.992, 5.377], [10.145, 10.313, 12.707], [0.218, 3.221, 13.372], [8.254, 5.712, 6.342], [1.724, 1.812, 10.349], [6.946, 0.243, 7.278], [5.436, 3.432, 13.587], [9.482, 8.604, 22.935], [2.478, 2.107, 21.367], [7.727, 4.511, 23.362], [7.73, 0.697, 21.847], [9.476, 2.109, 21.364], [4.229, 0.697, 21.85], [2.508, -0.033, 16.246], [6.001, 7.25, 17.147], [2.478, 7.355, 21.35], [0.73, 9.749, 23.367], [7.119, 9.071, 18.698], [7.733, 9.753, 23.368], [9.48, 4.828, 21.548], [5.98, 8.606, 22.939], [5.978, 10.082, 21.558], [0.731, 5.942, 21.83], [9.541, 1.239, 17.672], [2.581, 6.855, 18.2], [4.226, 9.752, 23.373], [2.255, 9.954, 18.08], [9.485, 7.355, 21.348], [2.48, 3.36, 22.948], [5.979, 3.364, 22.943], [7.727, 2.067, 23.319], [5.903, 2.137, 16.571], [9.478, 3.361, 22.946], [9.481, 10.082, 21.552], [6.7, 6.786, 12.288], [2.396, 1.877, 19.128], [5.911, 7.375, 19.151], [4.231, 2.065, 23.324], [7.635, 2.087, 15.91], [5.891, 0.172, 19.164], [0.73, 0.696, 21.846], [1.828, 4.959, 18.165], [5.802, 0.064, 17.069], [0.729, 7.306, 23.306], [9.641, 6.791, 19.155], [0.73, 4.505, 23.364], [7.008, 8.898, 16.548], [2.16, 4.806, 16.159], [4.018, 0.827, 19.78], [5.98, 4.828, 21.542], [7.732, 7.313, 23.301], [5.975, 2.108, 21.363], [2.481, 4.825, 21.55], [2.452, 8.365, 19.342], [7.73, 5.946, 21.828], [4.819, 5.748, 19.6], [4.231, 4.509, 23.364], [7.688, 6.334, 19.666], [2.479, 8.604, 22.938], [7.807, 0.832, 19.777], [9.342, 1.078, 15.742], [0.725, 2.062, 23.32], [4.529, 8.815, 19.408], [0.662, 5.68, 19.765], [3.048, 1.776, 16.789], [5.982, 7.358, 21.349], [5.817, 4.183, 17.059], [0.852, 0.3, 15.36], [1.794, 2.774, 13.594], [0.645, 0.946, 19.795], [3.238, 3.681, 18.847], [4.233, 7.312, 23.301], [9.834, 2.355, 14.342], [5.96, 4.053, 19.044], [2.479, 10.08, 21.554], [0.429, 8.331, 19.426], [3.399, 9.86, 14.508], [4.23, 5.944, 21.829], [9.449, 2.456, 19.269], [9.031, 7.99, 17.467], [2.996, 3.27, 15.222], [6.01, 5.933, 15.361], [1.66, 0.522, 13.067], [5.754, 2.134, 18.578], [7.843, 1.291, 12.394], [7.925, 3.697, 19.166], [0.709, 3.235, 18.621], [6.845, 4.192, 13.789], [4.456, 6.302, 12.029], [8.402, 5.163, 12.754], [8.486, 9.83, 15.506], [9.453, 9.894, 18.976], [1.836, 6.211, 14.377], [0.303, 7.463, 15.397], [10.139, 5.77, 17.37], [9.46, 8.503, 13.967]]}, "run_times": ["melt and quench of 2 cells with the learned potential PET-MAD, 64 runs (161 atoms): 2,178 to 7,550 s each on 4 vCPUs (AMD EPYC, Intel Xeon).", "r²SCAN relaxation, 127 runs (161 atoms): 115 to 838 s each on 16 vCPUs (AMD EPYC, Intel Xeon).", "HSE06 single point, 4 runs (161 atoms): 594 to 730 s each on 16 vCPUs (AMD EPYC)."]}